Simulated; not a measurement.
{"film": "Ru", "face": "Ru(0001)", "precursor": "Ru(tmm)(CO)3", "co_reactants": ["O2"], "abbreviations": {"tmm": "trimethylenemethane, C4H6"}, "about": "A calculated cycle of thermal atomic layer deposition (ALD), in growth on one face of the film itself, so it says nothing of nucleation on another material. Its values are calculated, and use a measurement only where they say so. The precursor and the process may never have been tried, and volatility wasn't calculated. * marks an adsorbed species, (g) a gas and (s) a solid. Formulas show which atoms are joined, and no multiple bonds.", "caveat": "In rev-vdW-DF2's tests of this slab with Cl, CO and an adatom, a finer k-mesh than the energies' moved an energy of adsorption by up to 0.01 eV (0.5%), a wider cell (where the site was the same) by 0.01 eV (0.6%), and more held layers by 0.07 eV (3.3%), where the percentages are of those energies' mean size.", "series": ["Thermal ALD on Ru(0001) with O2, in which the metal's precursor changes", "Thermal ALD on Ru(0001) from Ru(tmm)(CO)3, in which the co-reactant changes", "Thermal ALD from Ru(tmm)(CO)3 and O2, in which the film or its face changes"], "conditions": "Ru(tmm)(CO)3 at 10 Pa for 2 s, then O2 at 100 Pa for 10 s, each followed by 5 s in vacuum.", "method": {"slab": "The slab was cut from the crystal at rev-vdW-DF2's lattice (a = 2.711, c = 4.276 Å), and is 6.4 Å thick, with its lowest 50% of atoms held.", "dft": "Plane-wave PAW DFT in our DFT code. Each adsorbed fragment and each step was calculated alone on a slab about 11 to 14 Å wide. Learned potentials proposed poses and paths, and rev-vdW-DF2 gave the structures and the adsorbates' harmonic vibrations. r²SCAN+rVV10, optB88-vdW and RPBE are single points on those. optB88-vdW is close kin to rev-vdW-DF2, so their agreement shows little. RPBE has no dispersion, and can leave a molecule unbound on those structures, which acts as a false barrier to its landing, so its kinetics means little for bulky precursors.", "network": "The steps were listed by rule: the loss of each ligand, the scissions of small fragments, chosen transfers of H and of ligands, and the ways to volatile products. A step outside that list may be faster. A metal complex or silane that any of our cycles doses is taken only in the pose in which it lands, even where a step makes it on the face. Some have a form that is lower by 0.2 to about 2 eV, so such a step can be far too slow. A larger ligand breaks down only by the one or two routes that a rough search with the learned potential PET-MAD found easiest, and takes H in one order. That choice matters: for one Ru precursor, adding other cycles' carbon fragments cut the growth 7 to 600 times, and the precursor's own deposition thousands of times.", "rates": "Harmonic transition-state theory, on the adsorbates' own modes less a saddle's lowest, with those under 50 cm⁻¹ raised to that, and ideal gases with their full entropy. There's no tunnelling, and equivalent paths count once. Diffusion and a molecule's landing in its adsorbed state are assumed to have no barrier. An atom joins or leaves a solid, with no barrier, as a bare adatom. On a flat face a lone one usually lies well above the solid, so the last ligand may leave more easily at a real step or island. A metal atom can also do so with one of the face's O, as at a kink, and in a further run with one halogen. Either can give etching, which may or may not be real. Where DFT's layers of a compound film's own elements, or of Al or Zn, gather into islands, atoms also pass straight between those and the solids, which can speed etching as well as growth, though a step's values are a lone adatom's. Other atoms first have to leave theirs.", "simulation": "Our own mean-field rate equations, with 15 sites a nm² and nothing fitted to measurements, ran from the clean face for up to 100 cycles. Residues can go on building up for thousands, so even a growth that isn't marked as still changing may later fall, or stop. By-products never return, one with a metal, Si or B but no C or H leaves no faster than its vapour pressure in that functional allows (where it isn't also a reactant, and the calculated solids and 100 Pa of O2 can make it up; RPBE's is often many powers of ten above the others', and can give false etching), and the face keeps its structure. In a cycle, residues stay on top and block the face, and a solid that their chemical potentials favour is only noted. The precursor was also run by itself, on the steps that all its cycles on this face share, and once more with its metal's carbides, nitrides, oxides and phosphides free to grow and one atomic layer of the film within reach. Any carbon of its own can also become graphite, with no barrier, in a third such run, and in no other. In those three its own O, and its N except on a nitride, are crowded as its other fragments are. No other solid has a surface of its own, so the model can miss the growth of an oxide that ends a real window. The cycles ended sooner only where they repeated exactly, or were very slow to integrate. Any others are marked as still changing if their deposit varied by over 5% plus 0.005 atoms a nm² in the last 30, unless they swing. A swing's mean can depend on the time steps. Bare foreign adatoms that are under 1e-20 a site name no solid, unless the face also holds islands of them, or bare carbon chains.", "crowding": "A fragment's binding weakens as in DFT's layers of it, or of one with the same two or more atoms other than H, and steeply beyond the densest, which a small cell can make too sharp for a large ligand. Any other, and NH3, is raised by the layer's spreading pressure times its van der Waals footprint, and if it's volatile by at most its binding. Any attraction in DFT's layers is left out, unless single atoms gather into islands. A gas with a calculated vapour pressure counts as volatile above 1e-4 Pa, a sharp switch that can itself start or stop the growth. Only this cycle's own layers lend their curves, so another cycle on this face may crowd the same fragment differently. A molecule that may lie on top of the layer takes almost no room, so one that evaporates slowly can pile up past a layer. A metal complex's saddle is raised as its reactants are, and any other by the mean of its two sides. There are no hydrogen bonds between unlike species, so NH3 and H2O are hindered too much. In 5678 of our rev-vdW-DF2 calculations of a fragment or a saddle in a layer of another, made after this rule was chosen, the mean rise was 0.52 eV, and 0.80 eV by this rule, whose mean error was 0.50 eV (77% of the rises' mean size). 40% of those layers were of O, CO, Cl or F, and 75% on pure metals. A full layer can jam, since a step's products need their whole size in it, which can give a false lack of growth. Growth can be very sensitive to those sizes: making one residue 7% smaller cut one cycle's a hundredfold, and giving fragments that differ only in H their own sizes, in place of one, moved some onsets by over 200 K, in several functionals alike. The model also assumes that H crowds only H, that bare metal atoms crowd only each other, that a co-reactant's own O, N, halogen, Si, B, Al or Zn species crowd only each other (but for O beside a halide or oxide precursor), and that all the rest crowd each other. In DFT's layers those groups do crowd each other. The assumption stands in for a real layer's defects and for reactions on top of it, so the groups' amounts can add up to more than a real face holds. One further run has a single group. Where a layer was calculated in two cells, and its lone fragment binds more strongly in the wider one than in the narrower, that gain is left out, as is any smaller repulsion."}, "checks_against_measurements": ["This model missed our pass mark against published processes (70% of each outcome right, and temperatures within 50 K, better than guessing their median and 75% in order). So did an earlier version, whose cases guided its changes. It ran at its own doses, on flat faces, and is fitted to no case, but wasn't built blind to any. Growth counted, self-limited or not, at any temperature that the paper tried, unless one foreign solid stayed favoured. The figures are rev-vdW-DF2's. Its new cases are too few for a pass. Of 6 processes that grew the metal, it grew it in 3, but all of those are just old cases with one more dose. In 6 that grew an oxide or a nitride, it grew no metal, but nothing else either. For 7 precursors, its temperatures of decomposition were a mean 219 K from the published ones (42% of the absolute temperature; +162 K with its sign), or 120 K (23%; +40 K) if their carbon can become graphite, against 85 K for guessing their median. Many of the published ones are only upper bounds, and one is disputed. On the old cases, which are no test of the changes, it grew the metal in 19 of the 24 that did (RPBE in 4, and rev-vdW-DF2 in 2 if every adsorbate crowds every other), and wrongly in 3 of the 11 that didn't. It was off by 78 K (16%; +58 K) in 18 lowest reported temperatures of growth, against 47 K for guessing, and by 267 K (50%; +255 K) in 8 of decomposition, or 126 K (24%; +37 K) with graphite, against 86 K. Temperatures outside 50 to 650 °C count as those ends, and without graphite 9 of the 15 precursors didn't decompose below 650 °C. Most of the processes that grew the metal burn the ligands of Ru, Rh or Ir, and none confirms the model's growth from a chloride, or of a silicide or an aluminide.", "Against the tabulated enthalpies of 26 whole reactions of 12 precursors (halides, carbonyls and RuO₄), for each molecule of precursor, the mean absolute error was 1.57 eV (47% of the mean size) in rev-vdW-DF2, 1.59 (47%) in r²SCAN+rVV10, 1.94 (57%) in optB88-vdW and 1.76 (52%) in RPBE. Every one was too far uphill in every method, so the methods' spread doesn't show this error. VASP repeated three of them in all but RPBE, and was a further 0.05 to 0.36 eV uphill (2% to 13% of the error). In rev-vdW-DF2, 93 differences between them of over 0.3 eV (5.1 on average) were 15% off, and 95% had the right sign. So rev-vdW-DF2 missed our pass mark (0.5 eV and 15%). For 3 that burn two precursors' ligands, the mean absolute error was 5.53 eV (8.9% of the mean size) in rev-vdW-DF2, 4.46 (7.1%) in r²SCAN+rVV10, 5.67 (9.1%) in optB88-vdW and 4.88 (7.8%) in RPBE. So rev-vdW-DF2 missed our pass mark (the same).", "Against 15 barriers of small molecules on Ru, Rh, Ir and NiAl, derived from measurements (three are those of functionals that match molecular beams, one of them RPBE), the mean absolute error was 0.41 eV (46% of the mean size) in rev-vdW-DF2, 0.50 (55%) in r²SCAN+rVV10, 0.35 (39%) in optB88-vdW and 0.16 (18%) in RPBE. On average rev-vdW-DF2 put the 7 from the gas 0.56 eV (77%) too low, the 5 splittings on the surface 0.29 eV (31%) too low and the 3 recombinations 0.28 eV (22%) too high. In rev-vdW-DF2, 29 differences between them of over 0.2 eV (0.87 on average) were 58% off, and 86% had the right sign. So rev-vdW-DF2 missed our pass mark (0.2 eV and 25%, with differences under 50% off and 85% right in sign). RPBE met it. Trends between faces are barely tested. No measured case had a halogen, a precursor or a large ligand, or was on Mo or a silicide.", "Against 9 binding energies of H, O and small molecules on Ru, Rh and Ir, derived from measurements, the mean absolute error was 0.33 eV (29% of the mean size) in rev-vdW-DF2, 0.49 (43%) in r²SCAN+rVV10, 0.33 (29%) in optB88-vdW and 0.29 (25%) in RPBE. In rev-vdW-DF2, all of them were too strong. RPBE's error is mostly that of NH₃ and two alkanes, which it binds too weakly or not at all. In rev-vdW-DF2, 7 differences between them of over 0.2 eV (0.61 on average) were 25% off, and 100% had the right sign. So rev-vdW-DF2 missed our pass mark (0.2 eV and 25%, with differences under 50% off and 85% right in sign). Trends between faces are barely tested. No measured case had a halogen, a precursor or a large ligand, or was on Mo or a compound."], "this_network": {"fragments": 73, "steps": {"with a saddle": 128, "with no saddle on their lowest proposed path": 3, "with an estimated top": 3}, "layers": 11}, "how_steps_are_given": "Each functional's list is the reaction energy and the barrier (electronic, in eV), and log10 of the rate constant per second at 200, 300 and 400 °C. All are for the bare face, and count from reactants that lie apart, so crowding changes them. A rate is the constant times each reactant's coverage, and a landing's is for one site at its dose's pressure. The bonds and the prefactor are rev-vdW-DF2's, and the prefactor goes with the electronic barrier at 300 °C. The lists of fastest steps rank only scissions, chosen transfers and desorption, and not additions or most other reverse steps, which may be faster.", "cycle": {"simulation": "rev-vdW-DF2's at 250 °C", "outcome": "self-limited growth", "its last cycle's balance for each Ru atom, to two figures, without traces but with side reactions, which an endless supply of gas can make huge": "Ru(tmm)(CO)3(g) + 4.7 O2(g) → Ru(s) + 5.5 CO2(g) + 1.5 CO(g) + 3 H2(g)", "route": "One closed route along that cycle's net flows, for one unit of Ru. Others run beside it, so its net reaction needn't be the balance.", "net": {"reaction": "Ru(tmm)(CO)3(g) + 11/2 O2(g) → Ru(s) + 7 CO2(g) + 3 H2(g)", "electronic energy, and free energy at 200, 300 and 400 °C with each gas at 1 bar, in eV": {"rev-vdW-DF2": [-23.07, -25.12, -25.48, -25.84], "r²SCAN+rVV10": [-22.59, -24.65, -25.0, -25.37], "optB88-vdW": [-23.07, -25.13, -25.48, -25.84], "RPBE": [-22.64, -24.69, -25.05, -25.41]}, "agreement": "The functionals agree on the sign at 300 °C, where they differ by up to 0.48 eV, or 2% of its mean size.", "by_other_methods": {"about": "Enthalpy at 298 K, partly from measurement. The gases and the solid's free atoms are in each method, in Gaussians, with rev-vdW-DF2's vibrations. The atoms condense by their elements' measured enthalpies of sublimation (CRC Handbook, 2000), and a compound forms from its elements in rev-vdW-DF2. It has no spin–orbit coupling, whose lowering of a heavy atom would put deposition further downhill. No rate or simulation uses it. Against the tabulated enthalpies of 12 reductions of gaseous halides and oxides by H₂, the mean absolute error was 0.46 eV (20% of the mean size) in ωB97M-V, 0.55 (23%) in ωB97M(2) and 0.35 (15%) in CCSD(T). So ωB97M-V missed our pass mark (0.5 eV and 15%). On the 26 reactions by which the slabs' methods were checked, the mean absolute error was 0.72 eV (21% of the mean size) in ωB97M-V, 0.85 (25%) in ωB97M(2) and 0.32 (9.4%) in CCSD(T). On the 3 that burn ligands, the mean absolute error was 1.68 eV (2.7% of the mean size) in ωB97M-V, 1.68 (2.7%) in ωB97M(2) and 0.32 (2.1%) in CCSD(T) (on the 1 that gave a value). No scored case had Rh or Ir.", "enthalpy_at_25_°C_eV": {"CCSD(T)": -24.19, "ωB97M-V": -24.42, "ωB97M(2)": -23.72}}}, "doses": [{"dose": "Ru(tmm)(CO)3", "sum": "Ru(tmm)(CO)3(g) + 3 O* → Ru(s) + 3 CO2(g) + 4/3 CHCC* + 7/3 H2(g)", "steps": [{"step": "Ru(tmm)(CO)3(g) → Ru(tmm)(CO)3*", "rev-vdW-DF2": [-3.4, 0.0, 3.7, 3.7, 3.6], "r²SCAN+rVV10": [-4.0, 0.0, 3.7, 3.7, 3.6], "optB88-vdW": [-3.22, 0.0, 3.7, 3.7, 3.6], "RPBE": [-1.07, 0.0, 3.7, 3.7, 3.6]}, {"step": "Ru(tmm)(CO)3* → Ru(CH2C(CH)CH2)(CO)3* + H*", "rev-vdW-DF2": [-0.92, 0.36, 10.1, 10.5, 10.9], "r²SCAN+rVV10": [-1.0, 0.38, 9.9, 10.4, 10.8], "optB88-vdW": [-0.76, 0.49, 8.8, 9.5, 10.0], "RPBE": [-0.58, 0.59, 7.6, 8.5, 9.2], "bonds_at_the_saddle": "C–H 1.55 Å", "log10_prefactor": 13.7}, {"step": "Ru(CH2C(CH)CH2)(CO)3* → Ru(CO)3* + CH2C(CH)CH2*", "note": "Its top isn't a converged saddle, but is held where a learned potential's was.", "rev-vdW-DF2": [-0.03, 0.51, 7.8, 8.9, 9.6], "r²SCAN+rVV10": [-0.03, 0.59, 7.0, 8.2, 9.0], "optB88-vdW": [-0.05, 0.41, 8.9, 9.8, 10.4], "RPBE": [-0.11, 0.17, 11.4, 11.8, 12.1], "log10_prefactor": 13.4}, {"step": "Ru(CO)3* → Ru(CO)2* + CO*", "note": "Its top isn't a converged saddle, but is held where a learned potential's was.", "rev-vdW-DF2": [-0.11, 0.21, 11.0, 11.3, 11.6], "r²SCAN+rVV10": [-0.18, 0.24, 10.7, 11.1, 11.4], "optB88-vdW": [-0.08, 0.23, 10.8, 11.2, 11.5], "RPBE": [-0.05, 0.26, 10.4, 10.9, 11.2], "log10_prefactor": 13.2}, {"step": "CH2C(CH)CH2* → CH2C(C)CH2* + H*", "rev-vdW-DF2": [-0.33, 0.27, 11.1, 11.5, 11.8], "r²SCAN+rVV10": [-0.38, 0.26, 11.2, 11.6, 11.8], "optB88-vdW": [-0.29, 0.3, 10.7, 11.2, 11.5], "RPBE": [-0.29, 0.3, 10.7, 11.2, 11.5], "bonds_at_the_saddle": "C–H 1.59 Å", "log10_prefactor": 13.8}, {"step": "CH2C(C)CH2* → CH2C(C)CH* + H*", "rev-vdW-DF2": [0.1, 0.64, 7.6, 8.6, 9.3], "r²SCAN+rVV10": [0.06, 0.63, 7.7, 8.7, 9.4], "optB88-vdW": [0.21, 0.74, 6.5, 7.7, 8.5], "RPBE": [0.19, 0.72, 6.8, 7.9, 8.7], "bonds_at_the_saddle": "C–H 1.65 Å", "log10_prefactor": 14.2}, {"step": "CH2C(C)CH* → CH2CC* + CH*", "rev-vdW-DF2": [-0.5, 0.8, 5.6, 7.0, 8.0], "r²SCAN+rVV10": [-0.6, 0.85, 5.0, 6.5, 7.6], "optB88-vdW": [-0.48, 0.77, 5.9, 7.2, 8.2], "RPBE": [-0.49, 0.66, 7.0, 8.2, 9.0], "bonds_at_the_saddle": "C–C 1.87 Å", "log10_prefactor": 14.0}, {"step": "Ru(CO)2* → Ru(CO)* + CO*", "rev-vdW-DF2": [0.18, 0.41, 9.1, 9.9, 10.5], "r²SCAN+rVV10": [0.25, 0.51, 8.0, 9.0, 9.7], "optB88-vdW": [0.07, 0.33, 10.0, 10.6, 11.1], "RPBE": [-0.23, 0.13, 12.1, 12.4, 12.6], "bonds_at_the_saddle": "Ru–O 3.27 Å", "log10_prefactor": 13.5}, {"step": "CH2CC* → CHCC* + H*", "rev-vdW-DF2": [-0.01, 0.69, 6.7, 7.8, 8.6], "r²SCAN+rVV10": [-0.09, 0.67, 7.0, 8.0, 8.8], "optB88-vdW": [0.07, 0.77, 5.9, 7.1, 8.0], "RPBE": [0.12, 0.8, 5.5, 6.8, 7.8], "bonds_at_the_saddle": "C–H 1.55 Å", "log10_prefactor": 13.9}, {"step": "Ru(CO)* → Ru* + CO*", "rev-vdW-DF2": [-0.19, 0.27, 10.0, 10.5, 10.9], "r²SCAN+rVV10": [-0.21, 0.27, 9.9, 10.5, 10.8], "optB88-vdW": [-0.22, 0.26, 10.1, 10.5, 10.9], "RPBE": [-0.22, 0.31, 9.6, 10.2, 10.6], "bonds_at_the_saddle": "Ru–C 2.84 Å", "log10_prefactor": 12.9}, {"step": "CO* + O* → CO2*", "times": "3", "rev-vdW-DF2": [1.39, 1.67, -4.9, -1.8, 0.4], "r²SCAN+rVV10": [1.45, 1.85, -6.7, -3.3, -0.9], "optB88-vdW": [1.46, 1.68, -5.0, -1.9, 0.3], "RPBE": [1.5, 1.68, -4.9, -1.8, 0.3], "bonds_at_the_saddle": "O–C 1.69 Å", "log10_prefactor": 12.9}, {"step": "CO2* → CO2(g)", "times": "3", "rev-vdW-DF2": [0.5, 0.5, 10.9, 11.8, 12.4], "r²SCAN+rVV10": [0.74, 0.74, 8.3, 9.7, 10.6], "optB88-vdW": [0.45, 0.45, 11.4, 12.2, 12.8], "RPBE": [-0.37, 0.0, 13.0, 13.1, 13.1], "log10_prefactor": 16.2}, {"step": "2 CH* → C2H2*", "times": "1/3", "rev-vdW-DF2": [0.42, 1.22, -0.2, 2.1, 3.7], "r²SCAN+rVV10": [0.53, 1.34, -1.6, 1.0, 2.7], "optB88-vdW": [0.45, 1.23, -0.4, 2.0, 3.6], "RPBE": [0.38, 1.17, 0.3, 2.5, 4.1], "bonds_at_the_saddle": "C–C 2.09 Å", "log10_prefactor": 12.8}, {"step": "C2H2* → CHC* + H*", "times": "1/3", "rev-vdW-DF2": [-0.07, 0.68, 7.3, 8.3, 9.1], "r²SCAN+rVV10": [-0.15, 0.65, 7.6, 8.6, 9.4], "optB88-vdW": [-0.02, 0.73, 6.7, 7.9, 8.8], "RPBE": [-0.01, 0.74, 6.6, 7.8, 8.7], "bonds_at_the_saddle": "C–H 1.59 Å", "log10_prefactor": 14.3}, {"step": "CHC* → C2* + H*", "times": "1/3", "rev-vdW-DF2": [0.48, 1.31, 0.7, 2.9, 4.5], "r²SCAN+rVV10": [0.42, 1.31, 0.7, 2.9, 4.5], "optB88-vdW": [0.52, 1.35, 0.3, 2.6, 4.2], "RPBE": [0.55, 1.37, 0.0, 2.4, 4.0], "bonds_at_the_saddle": "C–H 1.60 Å", "log10_prefactor": 14.4}, {"step": "C2* + CH* → CHCC*", "times": "1/3", "rev-vdW-DF2": [0.22, 1.22, -0.2, 2.1, 3.7], "r²SCAN+rVV10": [0.32, 1.34, -1.4, 1.1, 2.8], "optB88-vdW": [0.2, 1.21, 0.0, 2.2, 3.8], "RPBE": [0.18, 1.19, 0.1, 2.3, 3.9], "bonds_at_the_saddle": "C–C 2.40 Å", "log10_prefactor": 12.8}, {"step": "2 H* → H2*, with no saddle by assumption", "times": "7/3", "note": "Many starts of H2* fell apart as they relaxed on the learned potential PET-MAD, so the simulation lets it split and rejoin with no saddle, beside any path that has one. DFT didn't test that.", "reaction_energy_eV": {"rev-vdW-DF2": 0.71, "r²SCAN+rVV10": 0.77, "optB88-vdW": 0.67, "RPBE": 0.66}}, {"step": "H2* → H2(g)", "times": "7/3", "rev-vdW-DF2": [0.52, 0.52, 9.1, 9.9, 10.5], "r²SCAN+rVV10": [0.69, 0.69, 7.3, 8.5, 9.3], "optB88-vdW": [0.44, 0.44, 9.9, 10.6, 11.1], "RPBE": [0.28, 0.28, 11.6, 12.0, 12.3], "log10_prefactor": 14.5}, {"step": "Ru* → Ru(s)", "reaction_energy_eV": {"rev-vdW-DF2": -1.34, "r²SCAN+rVV10": -1.37, "optB88-vdW": -1.26, "RPBE": -1.24}}]}, {"dose": "O2", "sum": "4/3 CHCC* + 11/2 O2(g) → 4 CO2(g) + 2/3 H2(g) + 3 O*", "steps": [{"step": "CHCC* → C2* + CH*", "times": "4/3", "rev-vdW-DF2": [-0.22, 1.0, 2.4, 4.2, 5.4], "r²SCAN+rVV10": [-0.32, 1.02, 2.2, 4.0, 5.3], "optB88-vdW": [-0.2, 1.01, 2.3, 4.1, 5.4], "RPBE": [-0.18, 1.01, 2.3, 4.1, 5.4], "bonds_at_the_saddle": "C–C 2.40 Å", "log10_prefactor": 13.0}, {"step": "O2(g) → O2*", "times": "11/2", "rev-vdW-DF2": [-1.0, 0.0, 5.2, 5.1, 5.1], "r²SCAN+rVV10": [-0.82, 0.0, 5.2, 5.1, 5.1], "optB88-vdW": [-1.02, 0.0, 5.2, 5.1, 5.1], "RPBE": [-0.36, 0.0, 5.2, 5.0, 4.7]}, {"step": "O2* → 2 O*, with no saddle by assumption", "times": "11/2", "note": "Many starts of O2* fell apart as they relaxed on the learned potential PET-MAD, so the simulation lets it split and rejoin with no saddle, beside any path that has one. DFT didn't test that.", "reaction_energy_eV": {"rev-vdW-DF2": -5.12, "r²SCAN+rVV10": -5.59, "optB88-vdW": -5.11, "RPBE": -4.73}}, {"step": "C2* + O* → CCO*", "times": "4/3", "rev-vdW-DF2": [0.15, 2.1, -9.1, -5.2, -2.5], "r²SCAN+rVV10": [0.38, 2.34, -11.6, -7.3, -4.2], "optB88-vdW": [0.06, 2.11, -9.2, -5.3, -2.5], "RPBE": [-0.3, 2.02, -8.3, -4.5, -1.9], "bonds_at_the_saddle": "C–O 1.78 Å", "log10_prefactor": 13.3}, {"step": "CCO* → CO* + C*", "times": "4/3", "rev-vdW-DF2": [-0.63, 0.38, 9.0, 9.6, 10.0], "r²SCAN+rVV10": [-0.81, 0.31, 9.7, 10.2, 10.6], "optB88-vdW": [-0.62, 0.43, 8.4, 9.2, 9.7], "RPBE": [-0.59, 0.44, 8.4, 9.1, 9.6], "bonds_at_the_saddle": "C–C 1.76 Å", "log10_prefactor": 13.0}, {"step": "CH* → C* + H*", "times": "4/3", "rev-vdW-DF2": [0.05, 0.84, 5.2, 6.6, 7.6], "r²SCAN+rVV10": [-0.04, 0.82, 5.4, 6.8, 7.8], "optB88-vdW": [0.11, 0.9, 4.6, 6.1, 7.2], "RPBE": [0.12, 0.9, 4.7, 6.2, 7.2], "bonds_at_the_saddle": "C–H 1.62 Å", "log10_prefactor": 14.1}, {"step": "C* + O* → CO*", "times": "8/3", "rev-vdW-DF2": [0.25, 2.28, -10.4, -6.1, -3.2], "r²SCAN+rVV10": [0.44, 2.51, -12.7, -8.1, -4.8], "optB88-vdW": [0.18, 2.3, -10.6, -6.3, -3.3], "RPBE": [-0.21, 2.21, -9.6, -5.5, -2.6], "bonds_at_the_saddle": "C–O 1.77 Å", "log10_prefactor": 13.9}, {"step": "CO* + O* → CO2*", "times": "4", "values": "as above"}, {"step": "CO2* → CO2(g)", "times": "4", "values": "as above"}, {"step": "2 H* → H2*, with no saddle by assumption", "times": "2/3", "values": "as above"}, {"step": "H2* → H2(g)", "times": "2/3", "values": "as above"}]}]}, "competing_reactions": {"fastest_steps_of_each_reactant_and_ligand": {"Ru(tmm)(CO)3*": [{"step": "Ru(tmm)(CO)3* → Ru(CH2C(CH)CH2)(CO)3* + H*", "values": "as above"}, {"step": "Ru(tmm)(CO)3* → Ru(tmm)(CO)2* + CO*", "rev-vdW-DF2": [-0.79, 0.26, 9.1, 9.7, 10.1], "r²SCAN+rVV10": [-0.8, 0.28, 8.9, 9.4, 9.9], "optB88-vdW": [-0.86, 0.24, 9.4, 9.9, 10.2], "RPBE": [-0.97, 0.3, 8.7, 9.3, 9.8], "bonds_at_the_saddle": "Ru–C 2.22 Å", "log10_prefactor": 11.9}, {"step": "Ru(tmm)(CO)3* → Ru(CO)3* + tmm*", "note": "Its top is the highest of several saddles.", "rev-vdW-DF2": [-1.14, 0.41, 8.4, 9.1, 9.6], "r²SCAN+rVV10": [-1.18, 0.39, 8.6, 9.3, 9.7], "optB88-vdW": [-1.15, 0.49, 7.6, 8.4, 9.0], "RPBE": [-1.01, 0.68, 5.6, 6.8, 7.6], "bonds_at_the_saddle": "Ru–C 2.17 Å", "log10_prefactor": 12.7}, {"step": "Ru(tmm)(CO)3* → Ru(tmm)(CO)3(g)", "rev-vdW-DF2": [3.4, 3.4, -18.3, -12.0, -7.5], "r²SCAN+rVV10": [4.0, 4.0, -24.7, -17.2, -12.0], "optB88-vdW": [3.22, 3.22, -16.4, -10.3, -6.1], "RPBE": [1.07, 1.07, 6.5, 8.5, 9.9], "log10_prefactor": 17.9}], "O2*": [{"step": "O2* → 2 O*", "note": "Its lowest proposed path had no saddle. Any further barrier is the height of a pose on that path over the lowest one.", "rev-vdW-DF2": [-5.12, 0.0, 13.0, 13.1, 13.1], "r²SCAN+rVV10": [-5.59, 0.0, 13.0, 13.1, 13.1], "optB88-vdW": [-5.11, 0.0, 13.0, 13.1, 13.1], "RPBE": [-4.73, 0.0, 13.0, 13.1, 13.1], "log10_prefactor": 13.1}, {"step": "O2* → O2(g)", "rev-vdW-DF2": [1.0, 1.0, 5.8, 7.5, 8.7], "r²SCAN+rVV10": [0.82, 0.82, 7.7, 9.1, 10.1], "optB88-vdW": [1.02, 1.02, 5.5, 7.3, 8.5], "RPBE": [0.36, 0.36, 12.6, 13.1, 13.1], "log10_prefactor": 16.3}], "tmm*": [{"step": "tmm* → CH2C(CH)CH2* + H*", "rev-vdW-DF2": [0.2, 0.77, 6.4, 7.6, 8.4], "r²SCAN+rVV10": [0.14, 0.75, 6.6, 7.7, 8.5], "optB88-vdW": [0.34, 0.91, 5.0, 6.4, 7.4], "RPBE": [0.33, 0.88, 5.2, 6.6, 7.6], "bonds_at_the_saddle": "C–H 1.60 Å", "log10_prefactor": 14.4}, {"step": "tmm* + O* → CH2C(CH)CH2* + OH*", "rev-vdW-DF2": [0.93, 1.88, -5.0, -1.8, 0.5], "r²SCAN+rVV10": [0.95, 1.96, -5.8, -2.5, -0.1], "optB88-vdW": [1.04, 2.02, -6.5, -3.0, -0.6], "RPBE": [0.99, 1.97, -6.0, -2.6, -0.2], "bonds_at_the_saddle": "C–H 1.50 Å, H–O 1.24 Å", "log10_prefactor": 14.8}], "CO*": [{"step": "CO* → CO(g)", "rev-vdW-DF2": [2.03, 2.03, -5.3, -1.7, 0.8], "r²SCAN+rVV10": [2.22, 2.22, -7.3, -3.4, -0.6], "optB88-vdW": [1.99, 1.99, -4.8, -1.3, 1.1], "RPBE": [1.65, 1.65, -1.2, 1.7, 3.7], "log10_prefactor": 16.2}, {"step": "CO* → C* + O*", "rev-vdW-DF2": [-0.25, 2.03, -8.7, -5.1, -2.5], "r²SCAN+rVV10": [-0.44, 2.07, -9.1, -5.4, -2.8], "optB88-vdW": [-0.18, 2.13, -9.8, -5.9, -3.2], "RPBE": [0.21, 2.42, -12.9, -8.5, -5.4], "bonds_at_the_saddle": "C–O 1.77 Å", "log10_prefactor": 12.8}]}, "the_precursor_alone": {"about": "One dose and purge of the precursor on the clean face at 400 °C, in rev-vdW-DF2's simulation.", "gases_given_off_less_taken_up_per_nm2": {"CO(g)": 13, "H2(g)": 10, "Ru(tmm)(CO)3(g)": -4.3, "C2H2(g)": 2.2, "CH3CCH(g)": 0.023}, "left_on_each_nm2": {"C2*": 5.3, "CHC*": 0.43, "CH2CC*": 0.36, "CH*": 0.33, "C*": 0.052}, "one_of_its_routes": "Ru(tmm)(CO)3(g) → Ru(s) + C2H2(g) + 3 CO(g) + 2 H2(g) + C2*", "steps": [{"step": "Ru(tmm)(CO)3(g) → Ru(tmm)(CO)3*", "values": "as above"}, {"step": "Ru(tmm)(CO)3* → Ru(CH2C(CH)CH2)(CO)3* + H*", "values": "as above"}, {"step": "Ru(CH2C(CH)CH2)(CO)3* → Ru(CO)3* + CH2C(CH)CH2*", "values": "as above"}, {"step": "Ru(CO)3* → Ru(CO)2* + CO*", "values": "as above"}, {"step": "CH2C(CH)CH2* → CH2C(C)CH2* + H*", "values": "as above"}, {"step": "CH2C(C)CH2* → CH2C(C)CH* + H*", "values": "as above"}, {"step": "CH2C(C)CH* → CH2CC* + CH*", "values": "as above"}, {"step": "Ru(CO)2* → Ru(CO)* + CO*", "values": "as above"}, {"step": "CH2CC* → CH2C* + C*", "rev-vdW-DF2": [-0.57, 1.02, 2.2, 4.1, 5.4], "r²SCAN+rVV10": [-0.69, 1.01, 2.3, 4.1, 5.4], "optB88-vdW": [-0.57, 1.03, 2.1, 4.0, 5.3], "RPBE": [-0.53, 1.03, 2.1, 4.0, 5.3], "bonds_at_the_saddle": "C–C 2.02 Å", "log10_prefactor": 13.1}, {"step": "Ru(CO)* → Ru* + CO*", "values": "as above"}, {"step": "CH2C* → CHC* + H*", "rev-vdW-DF2": [-0.1, 0.81, 6.2, 7.5, 8.4], "r²SCAN+rVV10": [-0.18, 0.77, 6.6, 7.8, 8.7], "optB88-vdW": [0.03, 0.94, 4.8, 6.3, 7.4], "RPBE": [0.05, 0.93, 4.9, 6.4, 7.4], "bonds_at_the_saddle": "C–H 1.48 Å", "log10_prefactor": 14.6}, {"step": "CHC* → C2* + H*", "values": "as above"}, {"step": "CO* → CO(g)", "times": "3", "values": "as above"}, {"step": "C* + H* → CH*", "rev-vdW-DF2": [-0.05, 0.79, 4.9, 6.4, 7.5], "r²SCAN+rVV10": [0.04, 0.86, 4.2, 5.8, 7.0], "optB88-vdW": [-0.11, 0.79, 5.0, 6.4, 7.5], "RPBE": [-0.12, 0.78, 5.1, 6.6, 7.6], "bonds_at_the_saddle": "C–H 1.62 Å", "log10_prefactor": 13.4}, {"step": "2 CH* → C2H2*", "values": "as above"}, {"step": "C2H2* → C2H2(g)", "rev-vdW-DF2": [3.22, 3.22, -17.1, -11.2, -7.1], "r²SCAN+rVV10": [3.5, 3.5, -20.1, -13.7, -9.2], "optB88-vdW": [3.0, 3.0, -14.8, -9.3, -5.5], "RPBE": [2.42, 2.42, -8.7, -4.2, -1.1], "log10_prefactor": 17.1}, {"step": "2 H* → H2*, with no saddle by assumption", "times": "2", "values": "as above"}, {"step": "H2* → H2(g)", "times": "2", "values": "as above"}, {"step": "Ru* → Ru(s)", "values": "as above"}]}, "by_thermodynamics": {"about": "Each reactant's most favourable overall reaction by itself or with the film, whatever its rate, among the calculated solids and this network's gases, by rev-vdW-DF2's free energy at 300 °C.", "Ru(tmm)(CO)3": {"reaction": "Ru(tmm)(CO)3(g) → Ru(s) + 4 C(s) + 3/2 CO2(g) + 3/2 CH4(g)", "electronic energy, and free energy at 200, 300 and 400 °C with each gas at 1 bar, in eV": {"rev-vdW-DF2": [-3.36, -4.34, -4.53, -4.72], "r²SCAN+rVV10": [-3.42, -4.4, -4.59, -4.78], "optB88-vdW": [-3.28, -4.26, -4.45, -4.64], "RPBE": [-2.65, -3.63, -3.83, -4.01]}, "agreement": "The functionals agree on the sign at 300 °C, where they differ by up to 0.76 eV, or 17% of its mean size."}, "O2": {"reaction": "Ru(s) + O2(g) → RuO2(s)", "electronic energy, and free energy at 200, 300 and 400 °C with each gas at 1 bar, in eV": {"rev-vdW-DF2": [-3.52, -2.56, -2.37, -2.18], "r²SCAN+rVV10": [-3.73, -2.77, -2.58, -2.4], "optB88-vdW": [-3.79, -2.83, -2.64, -2.45], "RPBE": [-2.5, -1.54, -1.35, -1.16]}, "agreement": "The functionals agree on the sign at 300 °C, where they differ by up to 1.29 eV, or 58% of its mean size."}}, "decomposition_in_the_gas": {"method": "Single points in Gaussian bases in our DFT code, on PBE0-D3(BJ) structures, for the single steps that a search with the learned potential OrbMol-v2 found likeliest. Saddles have transition-state theory's rates, and bonds that break without one a ceiling, from rejoining at every collision. The rates are for 10 Pa of the vapour in 100 Pa of N2, and are forward ones alone, so less is lost where the products rejoin. Surfaces, chains and routes of several steps aren't counted, and can be far faster. Against 5 measured rates of silanes' and aluminium alkyls' eliminations at high pressure, the rates were off by a mean factor of 18.1 in ωB97M-V, 19.8 in PBE0-D3(BJ) and 86.0 in r²SCAN-D4. As free-energy barriers, in ωB97M-V, 8 differences between them of over 0.2 eV (0.68 on average) were 29% off, and 100% had the right sign. So ωB97M-V missed our pass mark (tenfold, with differences under 50% off and 85% right in sign). No transition metal's rate was checked, nor the slowing at low pressure. These rates aren't in the simulation.", "Ru(tmm)(CO)3": {"fastest_at_400_°C": "Ru(tmm)(CO)3 → Ru(tmm)(CO)2 + CO", "log10 of a ceiling on the calculated channels' forward rate per second at 200, 300 and 400 °C": {"ωB97M-V": [-0.9, 2.5, 4.6], "PBE0-D3(BJ)": [-3.2, 0.6, 3.2], "r²SCAN-D4": [-3.7, 0.2, 2.9], "ωB97M(2)": [-2.6, 1.1, 3.6], "CCSD(T)": [-1.5, 2.0, 4.3]}}, "O2": {"fastest_at_400_°C": "O2 → 2 O", "log10 of a ceiling on the calculated channels' forward rate per second at 200, 300 and 400 °C": {"ωB97M-V": [-48.3, -38.7, -32.0], "PBE0-D3(BJ)": [-49.1, -39.4, -32.5], "r²SCAN-D4": [-51.4, -41.2, -34.1], "ωB97M(2)": [-47.9, -38.4, -31.7], "CCSD(T)": [-45.8, -36.6, -30.2]}}}}, "simulated_growth": {"about": "Simulated every 25 °C. Growth is the metal's atoms a nm² in the last cycle, and counts from 0.15. It's unlimited, as in chemical vapour deposition, if it's over 30 or if a dose of the precursor by itself still deposits over a quarter as much after 200 to 1,900 s of it, on the shared steps, which lack any traps or routes that this cycle's add. That deposit may then still be changing, by tenfold or more. What one reactant deposits otherwise is named at about that share, and etching is a net loss of the metal. Such rates assume an endless supply of gas. Self-limited growth needn't be saturated, since the cycle may clear the residues that stop a reactant by itself. A window is where growth is self-limited, the metal's share of the deposit is within 9 at.% of the film's, the precursor doesn't go on depositing with its residues, and no foreign solid is named. One is named only if it's favoured at the end of every dose (in unlimited growth, of the precursor's), among the elements and the incomplete set of compounds, nearly all binary, that were calculated. The face also has to hold over one atom a nm² of each of its foreign elements, even if only in whole ligands, so a solid may be favoured within a window too. Of several, the one that gains most for each of its atoms is named, though another may be more stable. All four functionals put every checked deposition from a halide, a carbonyl or RuO4 too far uphill, by about half of its enthalpy's mean size, so a lack of growth, or etching, may be false even where they agree.", "doubt": "The precursor's carbon has no sink in the model's main runs, so any that stays shuts the face, and limits the growth by assumption. A lack of deposition by the precursor alone, or a window's upper end, is therefore no sign that it's stable. In the other limit, if its carbon can also become graphite with no barrier, which may be too easy, the precursor alone first goes on depositing at 300 °C in rev-vdW-DF2. Only bare C atoms and chains become graphite, so any other fragments can jam the face, and delay that by over 100 K. RuO2 leaves as fast as its vapour pressure in the model allows at 500 °C in RPBE. That rate is an upper bound, and the pressure can be several powers of ten off, so any etching, onset or end of growth there is unsure. Whether rev-vdW-DF2 has a window rests on which adsorbates are assumed to crowd each other.", "rev-vdW-DF2": {"outcomes": {"50 °C": "no growth of Ru, with solid C favoured", "75 °C": "no growth of Ru, with solid RuO2 favoured", "100 to 375 °C": "self-limited growth", "400 to 425 °C": "self-limited growth; the precursor by itself deposits more if its residues can form RuC (which is unstable to its elements at 300 °C, and so stands for an impure film)", "450 to 650 °C": "unlimited growth, with solid C favoured; the precursor by itself deposits more if its residues can form RuC (which is unstable to its elements at 300 °C, and so stands for an impure film)"}, "°C": [100, 150, 200, 250, 300, 350, 400], "Ru in a cycle": [2.5, 3.6, 3.8, 3.9, 4.0, 4.6, 5.4], "Ru from the precursor alone, with no sink for its carbon": [0, 0, 0, 0, 0.01, 0.12, 0.43], "the same if its residues can form solids": [0, 0, 0.0057, 0, 0.0053, 0.26, 1.4], "Ru from the precursor alone, if its residues can form solids, and its carbon graphite, with no barrier": [0.018, 0, 0, 0, 5.3, 5.5, 9.0], "C left in broken ligands by its first dose": [8.2, 15, 16, 15, 15, 14, 13], "at_75_°C_where_the_cycles_give_no_growth": {"left_on_each_nm2": {"O*": 16, "CHCC*": 2.5, "H*": 1.2, "RuO(tmm)*": 1.2}}}, "r²SCAN+rVV10": {"outcomes": {"50 to 125 °C": "no growth of Ru, with solid C favoured", "150 to 425 °C": "self-limited growth", "450 to 475 °C": "self-limited growth; the precursor by itself deposits more if its residues can form RuC (which is unstable to its elements at 300 °C, and so stands for an impure film)", "500 to 650 °C": "unlimited growth, with solid C favoured; the precursor by itself deposits more if its residues can form RuC (which is unstable to its elements at 300 °C, and so stands for an impure film)"}, "°C": [100, 150, 200, 250, 300, 350, 400], "Ru in a cycle": [0, 2.9, 3.7, 3.9, 4.0, 4.1, 5.0], "Ru from the precursor alone, with no sink for its carbon": [0.014, 0, 0, 0, 0, 0.042, 0.21], "the same if its residues can form solids": [0.014, 0, 0, 0, 0, 0.067, 0.51], "Ru from the precursor alone, if its residues can form solids, and its carbon graphite, with no barrier": [0.015, 0, 0, 0, 0.0056, 5.4, 6.0], "C left in broken ligands by its first dose": [7.9, 11, 16, 16, 15, 15, 14], "at_125_°C_where_the_cycles_give_no_growth": {"left_on_each_nm2": {"O*": 16, "RuO(tmm)*": 2.4, "H*": 2.0, "CHCC*": 0.09}}}, "optB88-vdW": {"outcomes": {"50 to 75 °C": "no growth of Ru, with solid C favoured", "100 to 350 °C": "self-limited growth", "375 to 650 °C": "unlimited growth, with solid C favoured; the precursor by itself deposits more if its residues can form RuC (which is unstable to its elements at 300 °C, and so stands for an impure film)"}, "°C": [100, 150, 200, 250, 300, 350, 400], "Ru in a cycle": [2.6, 3.7, 3.8, 4.0, 4.0, 4.6, 5.4], "Ru from the precursor alone, with no sink for its carbon": [0, 0, 0, 0.0052, 0.024, 0.96, 3.9], "the same if its residues can form solids": [0, 0, 0.006, 0, 0.047, 1.1, 6.3], "Ru from the precursor alone, if its residues can form solids, and its carbon graphite, with no barrier": [0, 0, 0, 0, 5.2, 5.5, 10], "C left in broken ligands by its first dose": [8.3, 16, 15, 15, 15, 14, 12], "at_75_°C_where_the_cycles_give_no_growth": {"left_on_each_nm2": {"O*": 16, "CHCC*": 1.9, "RuO(tmm)*": 1.6}}}, "RPBE": {"outcomes": {"50 to 100 °C": "no growth of Ru, with solid C favoured", "125 °C": "no growth of Ru, with solid RuO2 favoured", "150 to 450 °C": "self-limited growth", "475 to 650 °C": "etching"}, "°C": [100, 150, 200, 250, 300, 350, 400], "Ru in a cycle": [0, 2.4, 2.2, 1.9, 1.5, 1.6, 0.99], "Ru from the precursor alone, with no sink for its carbon": [0, 0, 0, 0, 0, 0, 0], "Ru from the precursor alone, if its residues can form solids, and its carbon graphite, with no barrier": [0, 0, 5.4, 58, 910, 3600, 4700], "C left in broken ligands by its first dose": [5.5, 9.5, 9.1, 7.7, 5.0, 4.2, 4.2], "at_125_°C_where_the_cycles_give_no_growth": {"left_on_each_nm2": {"O*": 16, "RuO(tmm)*": 2.4}}}, "rev-vdW-DF2, if every adsorbate crowds every other": {"50 to 175 °C": "no growth of Ru, with solid RuO2 favoured", "200 to 275 °C": "no growth of Ru, with solid C favoured", "300 °C": "no growth of Ru, with solid RuO2 favoured", "325 °C": "no growth of Ru, with solid RuO2 favoured; the precursor by itself deposits more if its residues can form RuC (which is unstable to its elements at 300 °C, and so stands for an impure film)", "350 °C": "self-limited growth, with solid C favoured", "375 to 450 °C": "unlimited growth, with solid C favoured; the precursor by itself deposits more if its residues can form RuC (which is unstable to its elements at 300 °C, and so stands for an impure film)", "475 to 525 °C": "no growth of Ru, with solid RuO2 favoured; the precursor by itself deposits more if its residues can form RuC (which is unstable to its elements at 300 °C, and so stands for an impure film)", "550 to 650 °C": "etching; the precursor by itself deposits more if its residues can form RuC (which is unstable to its elements at 300 °C, and so stands for an impure film)"}}, "one_simulated_cycle": {"about": "Cycle 3 of rev-vdW-DF2's simulation at 250 °C, on each nm². Only the largest amounts are given.", "doses": [{"dose": "Ru(tmm)(CO)3", "gases_given_off_less_taken_up": {"H2(g)": 9.1, "CO(g)": 6.1, "CO2(g)": 5.8, "Ru(tmm)(CO)3(g)": -3.9, "H2O(g)": 0.024}, "left_after_its_purge": {"O*": 9.9, "CHCC*": 5.2, "CH*": 0.11}}, {"dose": "O2", "gases_given_off_less_taken_up": {"O2(g)": -19, "CO2(g)": 16, "H2(g)": 2.6, "H2O(g)": 0.036}, "left_after_its_purge": {"O*": 16}}]}, "simulated_window_up_to_400_°C": {"rev-vdW-DF2": "100 to 375 °C", "r²SCAN+rVV10": "150 to 400 °C", "optB88-vdW": "100 to 350 °C", "RPBE": "150 to 400 °C", "agreement": "All have one, and share 150 to 350 °C.", "rev-vdW-DF2, if every adsorbate crowds every other": "none", "what the precursor's own deposition leaves of each window if its carbon can also become graphite with no barrier": {"rev-vdW-DF2": "100 to 275 °C", "r²SCAN+rVV10": "150 to 300 °C", "optB88-vdW": "100 to 275 °C", "RPBE": "150 to 175 °C"}, "caveat": "Within rev-vdW-DF2's window, a long dose of the precursor by itself favours solid C. It might go on decomposing on that solid, which the model can't show, so a real window may end far lower.", "solids_within_a_cycle": "At 250 °C rev-vdW-DF2 favours solid C after Ru(tmm)(CO)3, by 1.01 eV an atom; and RuO2 after O2, by 0.72 eV an atom. The model keeps such atoms on top, for another dose to remove, so a real film may be less pure, or that solid.", "self-limited growth, without the window's other conditions": {"rev-vdW-DF2": "100 to 400 °C", "r²SCAN+rVV10": "150 to 400 °C", "optB88-vdW": "100 to 350 °C", "RPBE": "150 to 400 °C"}}}